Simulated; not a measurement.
{"formula": "CuGaAl", "space_group": "F-43m", "property": "Bader charges", "method": {"name": "r²SCAN, with Bader's analysis of the density", "program": "our DFT code", "known_error": "In our tests on over 100 crystals, our DFT code's and VASP's mean charges of an element differed by 0.01 e in the median, and by about 0.3 e at most, in perchlorates, where our DFT code's match a calculation with all the electrons."}, "notes": ["A Bader charge is not an oxidation state: in a salt it's usually smaller, and in an alloy it also counts how the atoms share the space.", "Our own script averages the atoms' charges, and gives any maximum of the density on a bond between two like atoms of a non-metal or metalloid to those atoms.", "Electrons between the atoms, as in an electride, count as an atom's unless the density has a maximum there."], "values": {"mean_charges_e": {"Cu": -1.61, "Ga": -0.04, "Al": 1.65}, "mean_basin_volumes_Å3": {"Cu": 20.4, "Ga": 17.5, "Al": 8.8}}, "structure": {"cell": {"a": 5.718}, "sites": [["Cu", "4a", 0, 0, 0], ["Ga", "4c", 0.25, 0.25, 0.25], ["Al", "4d", 0.75, 0.75, 0.75]], "relaxed_in": "r²SCAN", "starting_structure": "a calculated one from the Alexandria database"}, "ground_state": {"method": "r²SCAN", "program": "our DFT code", "energy_above_hull_meV_per_atom": 0, "magnetic_order": "none"}, "run_times": {"this_property": ["Our DFT code, r²SCAN single point with Bader charges (3 atoms, 17×17×17 k-mesh): 14 s on 4 vCPUs (AMD EPYC)."]}}